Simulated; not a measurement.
{"formula": "NbMo", "space_group": "Imma", "property": "Bader charges", "method": {"name": "r²SCAN, with Bader's analysis of the density", "program": "our DFT code", "known_error": "In our tests on over 100 crystals, our DFT code's and VASP's mean charges of an element differed by 0.01 e in the median, and by about 0.3 e at most, in perchlorates, where our DFT code's match a calculation with all the electrons."}, "notes": ["A Bader charge is not an oxidation state: in a salt it's usually smaller, and in an alloy it also counts how the atoms share the space.", "Our own script averages the atoms' charges, and gives any maximum of the density on a bond between two like atoms of a non-metal or metalloid to those atoms.", "Electrons between the atoms, as in an electride, count as an atom's unless the density has a maximum there."], "structure": {"cell": {"a": 3.214, "b": 4.515, "c": 9.21}, "sites": [["Nb", "4e", 0, 0.25, 0.1206], ["Mo", "4e", 0, 0.25, 0.6296]], "relaxed_in": "r²SCAN", "starting_structure": "a calculated one from the Alexandria database"}, "values": {"mean_charges_e": {"Nb": 0.49, "Mo": -0.49}, "mean_basin_volumes_Å3": {"Nb": 15.5, "Mo": 17.9}}, "ground_state": {"method": "r²SCAN", "program": "our DFT code", "energy_above_hull_meV_per_atom": 9, "magnetic_order": "none"}, "notes_on_the_results": {"notes": ["The remaining notes are on the crystal's structure and ground state.", "The crystal lies 9 meV per atom above another structure of this formula, one from OQMD in space group Pm-3m."]}, "run_times": {"this_property": ["Our DFT code, r²SCAN single point with Bader charges (4 atoms, 3,456 k-points): 55 s on 4 vCPUs (Intel Xeon)."]}}